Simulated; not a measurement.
{"formula": "In2GaAlSe6", "space_group": "C2/c", "property": "Bader charges", "method": {"name": "r²SCAN+rVV10, with Bader's analysis of the density", "program": "our DFT code", "known_error": "In our tests on over 100 crystals, our DFT code's and VASP's mean charges of an element differed by 0.01 e in the median, and by about 0.3 e at most, in perchlorates, where our DFT code's match a calculation with all the electrons."}, "notes": ["Sites are numbered by element in the order of the structure's list, and are given only where an element's atoms differ by 0.05 e or more.", "A Bader charge is not an oxidation state: in a salt it's usually smaller, and in an alloy it also counts how the atoms share the space.", "Our own script averages the atoms' charges, and gives any maximum of the density on a bond between two like atoms of a non-metal or metalloid to those atoms."], "caution": "The crystal's structure or ground state is in some doubt; see the notes after the results.", "structure": {"cell": {"a": 11.986, "b": 16.349, "c": 6.067, "beta": 119.88}, "sites": [["In", "8f", 0.1252, 0.0845, 0.0774], ["Ga", "4e", 0, 0.3214, 0.25], ["Al", "4e", 0, 0.6724, 0.25], ["Se", "8f", 0.113, 0.4143, 0.6071], ["Se", "8f", 0.1325, 0.0794, 0.6367], ["Se", "8f", 0.1386, 0.2523, 0.1305]], "relaxed_in": "r²SCAN+rVV10", "starting_structure": "a calculated one from the Alexandria database"}, "values": {"mean_charges_e": {"In": 1.22, "Ga": 1.07, "Al": 2.22, "Se": -0.96}, "charges_of_unlike_sites_e": {"Se1": -1.02, "Se2": -0.82, "Se3": -1.03}, "mean_basin_volumes_Å3": {"In": 17.8, "Ga": 14.5, "Al": 6.2, "Se": 33.6}}, "ground_state": {"method": "r²SCAN+rVV10", "program": "our DFT code", "energy_above_hull_meV_per_atom": 51, "magnetic_order": "none"}, "notes_on_the_results": {"notes": ["The remaining notes are on the crystal's structure and ground state.", "At its size, the gap in r²SCAN+rVV10 is typically 20 to 40% too narrow, by our tests, and can be under half the real one."]}, "run_times": {"this_property": ["Our DFT code, r²SCAN+rVV10 single point with Bader charges (20 atoms, 72 k-points): 31 s on 16 vCPUs (AMD EPYC)."]}}